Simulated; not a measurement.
{"formula": "CaSc2Se4", "space_group": "Fd-3m", "property": "relaxed structure and formation energy", "method": {"name": "r²SCAN+rVV10", "program": "dft"}, "notes": ["A learned potential took the relaxation's first steps, and DFT finished it. No distortion of lower symmetry was looked for, except any that an order of spins or orbitals brings, so the crystal may be unstable against one.", "The hull is built from a list of measured and predicted phases of these elements, in the same method. Most of those were relaxed by a learned potential and then loosely by DFT, which in a few left the potential's cell as it was.", "In our tests the cohesive energies of 22 transition metals missed by 0.4 eV per atom on average, and a compound carries its elements' errors in proportion.", "The formation energy is relative to fcc Ca, hcp Sc (ferromagnetic in r²SCAN+rVV10, unlike the real metal; the moments lower that metal by about 40 meV per Sc atom) and trigonal Se.", "The gap in r²SCAN+rVV10 is typically 20 to 30% too narrow, by our tests."], "structure": {"origin_choice": 2, "cell": {"a": 11.49}, "sites": [["Ca", "8a", 0.125, 0.125, 0.125], ["Sc", "16d", 0.5, 0.5, 0.5], ["Se", "32e", 0.2636, 0.2636, 0.2636]], "relaxed_in": "r²SCAN+rVV10", "before_relaxation": {"source": "a calculated one from the Open Quantum Materials Database", "space_group": "Fd-3m", "origin_choice": 2, "cell": {"a": 11.51}, "sites": [["Ca", "8a", 0.125, 0.125, 0.125], ["Sc", "16d", 0.5, 0.5, 0.5], ["Se", "32e", 0.2636, 0.2636, 0.2636]]}}, "values": {"formation_energy_eV_per_atom": -1.974, "energy_above_hull_meV_per_atom": 105, "cohesive_energy_eV_per_atom": 5.04, "band_gap_eV": 1.97, "gap_is_direct": true, "least_direct_gap_eV": 1.97, "density_g_per_cm3": 3.9, "volume_Å3_per_atom": 27.09, "magnetic_order": "none", "dimensions_of_bonding": 3, "is_polar": false, "nearest_neighbours_Å": {"Sc–Se": 2.72, "Ca–Se": 2.76}, "neighbours": {"Ca": "4 Se at 2.76 Å [CaSe₄ tetrahedron]", "Sc": "6 Se at 2.72 Å [ScSe₆ octahedron, angles 83 to 97°]", "Se": "3 Sc at 2.72 Å and 1 Ca at 2.76 Å"}, "lowest_mixture_of_other_formulas": [{"formula": "Sc2Se3", "space_group": "Fddd", "share_of_atoms": 0.714, "formation_energy_eV_per_atom": -1.976, "structure_is_from": "the Materials Project"}, {"formula": "CaSe", "space_group": "Fm-3m", "share_of_atoms": 0.286, "formation_energy_eV_per_atom": -2.337, "structure_is_from": "the Materials Project"}], "energy_above_that_mixture_meV_per_atom": 105}, "notes_on_the_results": {"notes": ["Through its 4 Se, Ca shares corners with 12 Sc. Through its 6 Se, Sc shares edges with 6 Sc, and corners with 6 Ca.", "Another structure of this formula, one built by analogy with a form of CaSc₂S₄, in space group Pnma, lies 97 meV per atom below the crystal. That structure has a formation energy of −2.072 eV per atom and 23.5 Å³ per atom, and is listed with 28 atoms in its primitive cell. On its own mesh of k-points, that structure's gap is 1.2 eV in r²SCAN+rVV10.", "The relaxed crystal is itself among the listed phases, one built by analogy with a form of MgSc₂Se₄.", "No moments survive from a start with parallel spins.", "The band gap is direct, at Γ."], "on_the_method": {"known_error": "On compounds with a large volume per atom in our tests, it missed measured formation enthalpies by 0.06 eV per atom and volumes by 1.7% on average. Its competing phases and elements may have used any of our builds. Put on one zero, their energies agreed within 0.13 meV per atom in nine of ten, but about one magnetic run in fifty ended in another state."}}, "run_times": {"relaxation_and_ground_state": ["The learned potential PET-MAD, first guess at the structure, which DFT may not use (14 atoms): 14 s on 4 vCPUs (AMD EPYC).", "r²SCAN+rVV10 single point, 2 runs (14 atoms): 13 s (5×5×5 k-mesh) and 21 s (3×3×3 k-mesh, spin-polarised) on 4 vCPUs (Intel Xeon).", "r²SCAN+rVV10 relaxation (14 atoms, 3×3×3 k-mesh, 5 steps): 23 s on 4 vCPUs (Intel Xeon).", "r²SCAN+rVV10 single point with band energies, 2 runs (14 atoms, 3×3×3 k-mesh): 15 s (bands at 2 k-points) and 22 s (bands at 22 k-points) on 4 vCPUs (Intel Xeon).", "Together these used 7.2 vCPU-minutes."]}}